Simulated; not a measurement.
{"material": "P4/mmm TiAl(110) on P6/mmm NbB₂(10-11)", "family": "joints between two conductors", "design": {"substrate": "NbB2", "film": "TiAl", "fit": 1}, "method": "One abrupt interface between two stoichiometric slabs in vacuum, at 0 K, with the film strained to the substrate. Indices are on the axes of each space group's standard setting. Each crystal was relaxed beforehand in r²SCAN+rVV10 in VASP. The learned potential PET-MAD ranked its faces and endings, and with D3 chose the arrangement, and but for magnetic metals and some other magnets set the film's thinning and inner displacements and each slab's far face, which DFT holds as they are. r²SCAN+rVV10 in our DFT code (PAW, 480 eV, dipole correction) relaxed up to 6 Å on each side of the interface, and the same atoms of each slab alone, for up to three pairs of endings. The values are those of the pair with the highest work of separation less the cost of its two cuts, which is the potential's less what the bare slabs gain in DFT.", "check_against_measurements": {"summary": "The works were compared with published values for 30 pairs. The 6 pairs of solid elements, whose values rest on estimated surface energies, were 0.27 J/m² off (root mean square), but the 24 of a metal on a carbide, nitride or boride, mostly measured as liquid drops and then raised by 28% (the median by which the solid metals' calculated surface energies exceed their liquids' measured surface tensions), were 1.3 J/m² too high on average, and their differences hardly beat predicting none (1.15 against 1.26 J/m²). The work functions of 41 faces, nearly all of elements, were 0.31 eV off, and 0.11 eV too low on average. Works between other compounds, and the distance, are unchecked. About a fifth of the library was added after this comparison: most of its magnets, ordered alloys and semimetals, every crystal of over 24 atoms, and those with Pr, Nd or a noble gas.", "properties": {"work of separation": {"bar": "missed, with an error in a change of 1.18 J/m², against a bar of 0.45 and 1.44 for predicting no change", "least_change_taken_as_resolved": "1.45 J/m²"}, "contact potential": {"bar": "missed, with an error in a change of 0.41 eV, against a bar of 0.30 and 0.82 for predicting no change", "least_change_taken_as_resolved": "0.45 eV"}}}, "warnings": ["Nothing tests how far the two crystals would react in time, or whether this interface could be grown. Other faces, endings or oxygen contents can give very different values."], "substrate": {"formula": "NbB2", "space_group": "P6/mmm", "lattice_lengths_A": [3.098, 3.098, 3.32], "face": "(10-11)", "cells_in_the_ending": 1, "outer_planes_before_relaxing": "B, Nb at 0.3 Å, B at 0.7 Å, B at 2.1 Å", "on_the_relaxed_bare_face": "each element's outermost atom lies at a depth of 0.0 Å for B and 0.4 Å for Nb", "bare_work_function_eV": 4.41}, "film": {"formula": "TiAl", "space_group": "P4/mmm", "lattice_lengths_A": [2.806, 2.806, 4.061], "face": "(110)", "cells_in_the_ending": 1, "outer_planes_before_relaxing": "TiAl, TiAl at 2.0 Å", "on_the_relaxed_bare_face": "each element's outermost atom lies at a depth of 0.0 Å for Al and 0.0 Å for Ti", "note": "The lattice lengths are the unstrained crystal's, and the bare levels the strained film's.", "bare_work_function_eV": 4.22}, "fit": "5 cells of TiAl(110) on 6 of NbB₂(10-11), with [2-21] along [10-1-2], in 79.3 Å² and 168 atoms; the film is strained by +2.9% and −4.4% in the plane and +0.7% along its normal", "values": {"work_of_separation_J_per_m2": 3.37, "shortest_distance_across_A": 2.19, "contact_potential_eV": -0.19}, "standard_errors": {}, "definitions": {"work_of_separation_J_per_m2": "The energy to part the interface into two relaxed slabs, with the film still strained.", "shortest_distance_across_A": "The shortest distance between an atom of the substrate and one of the film.", "contact_potential_eV": "The film's work function less the substrate's, on the bare faces that join."}, "search": ["the learned potential PET-MAD, with D3's dispersion, relaxed 32 placings, and has a work of separation of 3.96 J/m² for this one", "NbB₂ ends, before relaxing and in one cell of its face, in B, Nb at 0.3 Å, B at 0.7 Å, B at 2.1 Å", "TiAl ends, before relaxing and in one cell of its face, in TiAl, TiAl at 2.0 Å", "TiAl's (110) is (100) on the fcc-like axes that are often used for it"], "other_endings": [], "bonding": "shortest distance across 2.19 Å (Ti–B, the film's atom first); contacts within 1.17 times their covalent radii and 0.7 Å of both atoms' shortest: Ti–B 13.9 per nm² at 2.19–2.80 Å, Al–B 3.8 per nm² at 2.22–2.37 Å, Al–Nb 7.6 per nm² at 2.76–2.98 Å, Ti–Nb 8.8 per nm² at 2.78–3.07 Å", "structure": {"cell_A": [[0.0, 8.537, 0.0], [-9.295, 0.0, 0.0], [0.0, 0.0, 36.0]], "symbols": "B Nb B B Nb B B Nb B B Nb B B Nb B B Nb B B Nb B B Nb B B Nb B B Nb B B Nb B B Nb B B Nb B B Nb B B Nb B B Nb B B Nb B B Nb B B Nb B B Nb B B Nb B B Nb B B Nb B B Nb B B Nb B B Nb B B Nb B B Nb B B Nb B B Nb B B Nb B B Nb B B Nb B B Nb B B Nb B B Nb B Ti Al Ti Al Ti Al Ti Al Ti Al Ti Al Ti Al Ti Al Ti Al Ti Al Ti Al Ti Al Ti Al Ti Al Ti Al Ti Al Ti Al Ti Al Ti Al Ti Al Ti Al Ti Al Ti Al Ti Al Ti Al Ti Al Ti Al Ti Al Ti Al Ti Al", "substrate_atoms": 108, "positions_from_the_learned_potential_A": [[-6.19, 1.91, 6.57], [-4.65, 0.12, 6.96], [-4.65, 2.54, 6.98], [-4.65, 3.64, 8.6], [-6.2, 1.81, 8.96], [-6.2, 4.22, 9.29], [-4.65, 1.08, 10.69], [-4.65, 3.49, 11.04], [-6.2, 1.62, 11.39], [-6.2, 2.75, 12.78], [-4.64, 0.89, 13.12], [-4.64, 3.3, 13.46], [-6.2, 0.15, 14.86], [-6.19, 2.55, 15.18], [-4.64, 0.72, 15.57], [-4.66, 1.86, 17.06], [-6.21, 0.04, 17.22], [-6.25, 2.41, 17.51], [-7.74, 6.18, 6.57], [-6.19, 4.39, 6.96], [-6.2, 6.81, 6.98], [-6.2, 7.91, 8.6], [-7.74, 6.07, 8.96], [-7.75, 8.48, 9.29], [-6.2, 5.35, 10.69], [-6.2, 7.76, 11.04], [-7.75, 5.89, 11.39], [-7.75, 7.02, 12.78], [-6.19, 5.16, 13.11], [-6.2, 7.56, 13.48], [-7.75, 4.42, 14.83], [-7.75, 6.82, 15.25], [-6.19, 4.99, 15.53], [-6.21, 6.11, 17.0], [-7.7, 4.22, 17.18], [-7.75, 6.62, 17.78], [-3.1, 1.91, 6.57], [-1.55, 0.12, 6.96], [-1.55, 2.54, 6.98], [-1.55, 3.64, 8.6], [-3.1, 1.81, 8.96], [-3.1, 4.22, 9.29], [-1.55, 1.08, 10.69], [-1.55, 3.49, 11.04], [-3.1, 1.62, 11.39], [-3.1, 2.75, 12.78], [-1.55, 0.89, 13.12], [-1.55, 3.29, 13.47], [-3.1, 0.14, 14.86], [-3.11, 2.55, 15.23], [-1.55, 0.7, 15.57], [-1.57, 1.82, 17.01], [-3.09, 8.52, 17.22], [-3.12, 2.39, 17.75], [-4.65, 6.18, 6.57], [-3.1, 4.39, 6.96], [-3.1, 6.81, 6.98], [-3.1, 7.91, 8.6], [-4.65, 6.07, 8.96], [-4.65, 8.48, 9.29], [-3.1, 5.35, 10.69], [-3.1, 7.76, 11.04], [-4.65, 5.89, 11.39], [-4.65, 7.02, 12.78], [-3.1, 5.16, 13.11], [-3.1, 7.56, 13.48], [-4.65, 4.42, 14.84], [-4.65, 6.83, 15.23], [-3.1, 4.99, 15.54], [-3.1, 6.11, 17.0], [-4.64, 4.31, 17.2], [-4.67, 6.69, 17.65], [-9.29, 1.91, 6.57], [-7.74, 0.12, 6.96], [-7.74, 2.54, 6.98], [-7.74, 3.64, 8.6], [-9.29, 1.81, 8.96], [-9.29, 4.22, 9.29], [-7.75, 1.08, 10.69], [-7.74, 3.49, 11.04], [-9.29, 1.62, 11.39], [-0.0, 2.75, 12.78], [-7.75, 0.88, 13.11], [-7.75, 3.3, 13.46], [-0.0, 0.13, 14.86], [-0.01, 2.55, 15.2], [-7.75, 0.7, 15.54], [-7.78, 1.84, 16.94], [-9.26, 0.01, 17.24], [-0.05, 2.42, 17.64], [-1.55, 6.18, 6.57], [-9.29, 4.39, 6.96], [-9.29, 6.81, 6.98], [-9.29, 7.91, 8.6], [-1.55, 6.07, 8.96], [-1.55, 8.48, 9.29], [-0.0, 5.35, 10.69], [-9.29, 7.76, 11.04], [-1.55, 5.89, 11.39], [-1.55, 7.02, 12.78], [-0.0, 5.16, 13.12], [-0.0, 7.56, 13.48], [-1.55, 4.42, 14.84], [-1.54, 6.81, 15.24], [-9.29, 4.97, 15.56], [-9.28, 6.05, 17.08], [-1.59, 4.24, 17.18], [-1.54, 6.59, 17.72], [-2.61, 8.06, 29.43], [-5.4, 7.21, 29.42], [-1.68, 1.23, 27.45], [-4.47, 0.38, 27.48], [-2.61, 8.06, 25.46], [-3.54, 2.09, 25.46], [-1.67, 1.25, 23.51], [-4.47, 0.37, 23.49], [-2.65, 8.08, 21.55], [-3.51, 2.07, 21.51], [-1.52, 1.44, 19.34], [-4.53, 0.13, 19.58], [-6.33, 1.23, 29.43], [-9.12, 0.38, 29.42], [-5.4, 2.94, 27.45], [-8.19, 2.09, 27.48], [-6.33, 1.23, 25.46], [-7.26, 3.79, 25.46], [-5.39, 2.93, 23.49], [-8.17, 2.1, 23.48], [-6.31, 1.23, 21.5], [-7.24, 3.8, 21.39], [-5.28, 2.76, 19.43], [-8.04, 2.15, 19.38], [-0.75, 2.94, 29.43], [-3.54, 2.09, 29.42], [-9.11, 4.65, 27.45], [-2.61, 3.8, 27.48], [-0.75, 2.94, 25.46], [-1.68, 5.5, 25.46], [-9.11, 4.65, 23.49], [-2.61, 3.8, 23.48], [-0.7, 2.99, 21.52], [-1.68, 5.52, 21.52], [-9.27, 4.84, 19.36], [-2.67, 3.74, 19.64], [-4.47, 4.65, 29.43], [-7.26, 3.8, 29.42], [-3.54, 6.36, 27.45], [-6.33, 5.5, 27.48], [-4.47, 4.65, 25.46], [-5.4, 7.21, 25.46], [-3.55, 6.34, 23.5], [-6.33, 5.49, 23.49], [-4.48, 4.62, 21.5], [-5.41, 7.14, 21.5], [-3.28, 6.24, 19.36], [-6.23, 5.53, 19.33], [-8.19, 6.36, 29.43], [-1.68, 5.5, 29.42], [-7.26, 8.06, 27.45], [-0.75, 7.21, 27.48], [-8.19, 6.35, 25.46], [-9.12, 0.38, 25.46], [-7.26, 8.06, 23.5], [-0.76, 7.22, 23.48], [-8.18, 6.33, 21.53], [-9.14, 0.44, 21.55], [-7.43, 8.01, 19.66], [-0.81, 7.39, 19.67]], "relaxed_positions_A": [[-6.19, 1.91, 6.57], [-4.65, 0.12, 6.96], [-4.65, 2.54, 6.98], [-4.65, 3.64, 8.6], [-6.2, 1.81, 8.96], [-6.2, 4.22, 9.29], [-4.65, 1.08, 10.69], [-4.65, 3.49, 11.04], [-6.2, 1.62, 11.39], [-6.2, 2.75, 12.78], [-4.65, 0.9, 13.12], [-4.64, 3.31, 13.48], [-6.2, 0.18, 14.87], [-6.19, 2.58, 15.18], [-4.64, 0.75, 15.57], [-4.66, 1.9, 17.06], [-6.2, 0.07, 17.22], [-6.24, 2.46, 17.51], [-7.74, 6.18, 6.57], [-6.19, 4.39, 6.96], [-6.2, 6.81, 6.98], [-6.2, 7.91, 8.6], [-7.74, 6.07, 8.96], [-7.75, 8.48, 9.29], [-6.2, 5.35, 10.69], [-6.2, 7.76, 11.04], [-7.75, 5.89, 11.39], [-7.75, 7.02, 12.78], [-6.19, 5.17, 13.12], [-6.2, 7.57, 13.49], [-7.74, 4.45, 14.84], [-7.75, 6.84, 15.26], [-6.18, 5.02, 15.54], [-6.19, 6.15, 16.99], [-7.7, 4.27, 17.18], [-7.73, 6.67, 17.76], [-3.1, 1.91, 6.57], [-1.55, 0.12, 6.96], [-1.55, 2.54, 6.98], [-1.55, 3.64, 8.6], [-3.1, 1.81, 8.96], [-3.1, 4.22, 9.29], [-1.55, 1.08, 10.69], [-1.55, 3.49, 11.04], [-3.1, 1.62, 11.39], [-3.1, 2.75, 12.78], [-1.55, 0.9, 13.12], [-1.55, 3.3, 13.48], [-3.1, 0.19, 14.87], [-3.09, 2.59, 15.23], [-1.55, 0.74, 15.59], [-1.56, 1.87, 17.04], [-3.1, 8.57, 17.21], [-3.11, 2.44, 17.76], [-4.65, 6.18, 6.57], [-3.1, 4.39, 6.96], [-3.1, 6.81, 6.98], [-3.1, 7.91, 8.6], [-4.65, 6.07, 8.96], [-4.65, 8.48, 9.29], [-3.1, 5.35, 10.69], [-3.1, 7.76, 11.04], [-4.65, 5.89, 11.39], [-4.65, 7.02, 12.78], [-3.1, 5.17, 13.11], [-3.09, 7.58, 13.49], [-4.64, 4.45, 14.86], [-4.64, 6.86, 15.21], [-3.1, 5.02, 15.56], [-3.09, 6.17, 17.01], [-4.64, 4.34, 17.22], [-4.66, 6.73, 17.64], [-9.29, 1.91, 6.57], [-7.74, 0.12, 6.96], [-7.74, 2.54, 6.98], [-7.74, 3.64, 8.6], [-9.29, 1.81, 8.96], [-9.29, 4.22, 9.29], [-7.75, 1.08, 10.69], [-7.74, 3.49, 11.04], [-9.29, 1.62, 11.39], [0.0, 2.75, 12.78], [-7.75, 0.9, 13.11], [-7.75, 3.3, 13.48], [-0.0, 0.17, 14.87], [-0.01, 2.58, 15.22], [-7.75, 0.73, 15.57], [-7.77, 1.88, 16.96], [-9.27, 0.02, 17.26], [-0.03, 2.47, 17.67], [-1.55, 6.18, 6.57], [-9.29, 4.39, 6.96], [-9.29, 6.81, 6.98], [-9.29, 7.91, 8.6], [-1.55, 6.07, 8.96], [-1.55, 8.48, 9.29], [0.0, 5.35, 10.69], [-9.29, 7.76, 11.04], [-1.55, 5.89, 11.39], [-1.55, 7.02, 12.78], [-0.0, 5.17, 13.12], [0.0, 7.57, 13.49], [-1.55, 4.45, 14.85], [-1.54, 6.85, 15.23], [-9.29, 5.0, 15.58], [-9.28, 6.1, 17.08], [-1.59, 4.29, 17.19], [-1.55, 6.65, 17.72], [-2.62, 8.08, 29.51], [-5.41, 7.23, 29.5], [-1.69, 1.26, 27.53], [-4.48, 0.4, 27.56], [-2.62, 8.08, 25.54], [-3.55, 2.11, 25.55], [-1.7, 1.27, 23.58], [-4.48, 0.39, 23.56], [-2.67, 8.1, 21.59], [-3.53, 2.09, 21.56], [-1.55, 1.44, 19.41], [-4.55, 0.16, 19.62], [-6.34, 1.25, 29.51], [-9.13, 0.4, 29.5], [-5.41, 2.96, 27.53], [-8.2, 2.11, 27.56], [-6.34, 1.25, 25.54], [-7.27, 3.82, 25.55], [-5.38, 2.95, 23.57], [-8.18, 2.12, 23.54], [-6.3, 1.24, 21.54], [-7.24, 3.82, 21.49], [-5.31, 2.8, 19.46], [-8.09, 2.2, 19.5], [-0.76, 2.96, 29.51], [-3.55, 2.11, 29.5], [-9.12, 4.67, 27.53], [-2.62, 3.82, 27.56], [-0.76, 2.96, 25.54], [-1.69, 5.52, 25.55], [-9.13, 4.68, 23.57], [-2.62, 3.82, 23.54], [-0.72, 3.0, 21.59], [-1.7, 5.55, 21.58], [-9.26, 4.84, 19.41], [-2.68, 3.77, 19.67], [-4.48, 4.67, 29.51], [-7.27, 3.82, 29.5], [-3.55, 6.38, 27.53], [-6.34, 5.52, 27.56], [-4.48, 4.67, 25.54], [-5.41, 7.23, 25.55], [-3.56, 6.36, 23.58], [-6.33, 5.5, 23.55], [-4.5, 4.64, 21.54], [-5.42, 7.18, 21.55], [-3.28, 6.29, 19.4], [-6.28, 5.52, 19.41], [-8.2, 6.38, 29.51], [-1.69, 5.52, 29.5], [-7.26, 8.09, 27.53], [-0.76, 7.23, 27.56], [-8.19, 6.37, 25.54], [-9.12, 0.4, 25.55], [-7.26, 8.08, 23.58], [-0.77, 7.24, 23.55], [-8.18, 6.35, 21.6], [-9.15, 0.44, 21.62], [-7.45, 8.04, 19.68], [-0.81, 7.4, 19.73]], "largest_force_eV_per_A": 0.018}, "run_times": ["structure search with the learned potential PET-MAD and D3 (168 atoms): 299 s on 16 vCPUs (AMD EPYC).", "r²SCAN+rVV10 relaxation of a slab in our DFT code, 3 runs (60 to 168 atoms): 54 to 310 s each on 16 vCPUs (AMD EPYC, Intel Xeon).", "r²SCAN+rVV10 single point of a slab in our DFT code, 3 runs (60 to 168 atoms): 37 to 240 s each on 16 vCPUs (AMD EPYC, Intel Xeon)."]}